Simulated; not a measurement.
{"formula": "Sc2VO5", "space_group": "C2", "property": "Bader charges", "method": {"name": "r²SCAN+U (U = 1 eV on V), with Bader's analysis of the density", "program": "our DFT code", "known_error": "In our tests on over 100 crystals, our DFT code's and VASP's mean charges of an element differed by 0.01 e in the median, and by about 0.3 e at most, in perchlorates, where our DFT code's match a calculation with all the electrons."}, "notes": ["Sites are numbered by element in the order of the structure's list, and are given only where an element's atoms differ by 0.05 e or more.", "A Bader charge is not an oxidation state: in a salt it's usually smaller, and in an alloy it also counts how the atoms share the space.", "Our own script averages the atoms' charges, and gives any maximum of the density on a bond between two like atoms of a non-metal or metalloid to those atoms.", "The remaining notes are on the crystal's structure and ground state.", "In our tests on oxides, the gap in r²SCAN with a U missed measured ones by 0.5 eV on average, and was about as often too wide as too narrow.", "r²SCAN+U can choose the wrong magnetic order, or give one to a crystal that really has none.", "With a U, an order of the d orbitals can distort a crystal far more than it really does."], "values": {"mean_charges_e": {"Sc": 2.11, "V": 2.19, "O": -1.28}, "charges_of_unlike_sites_e": {"V1": 2.21, "V2": 2.23, "V3": 1.98, "V4": 2.23, "V5": 2.29, "O1": -1.28, "O2": -1.38, "O3": -1.3, "O4": -1.38, "O5": -1.33, "O6": -1.3, "O7": -1.38, "O8": -1.28, "O9": -1.29, "O10": -1.38, "O11": -1.2, "O12": -1.2, "O13": -1.29, "O14": -1.27, "O15": -1.37, "O16": -1.37, "O17": -1.32, "O18": -1.32, "O19": -1.17, "O20": -1.15, "O21": -1.22, "O22": -1.28, "O23": -1.31, "O24": -1.34, "O25": -1.17, "O26": -1.15, "O27": -1.38, "O28": -1.38, "O29": -1.17, "O30": -1.33}, "mean_basin_volumes_Å3": {"Sc": 8.5, "V": 7.3, "O": 12.8}}, "structure": {"cell": {"a": 10.968, "b": 14.589, "c": 11.028, "beta": 90.36}, "sites": [["Sc", "4c", 0.0213, 0, 0.3473], ["Sc", "4c", 0.0244, 0.4995, 0.8447], ["Sc", "4c", 0.0767, 0.334, 0.3758], ["Sc", "4c", 0.0771, 0.8344, 0.8736], ["Sc", "4c", 0.1241, 0.814, 0.5765], ["Sc", "4c", 0.1268, 0.3182, 0.0796], ["Sc", "4c", 0.1546, 0.6525, 0.0223], ["Sc", "4c", 0.1577, 0.1501, 0.527], ["Sc", "4c", 0.2412, 0.0047, 0.7832], ["Sc", "4c", 0.2482, 0.6344, 0.7485], ["V", "4c", 0.0524, 0.1598, 0.8457], ["V", "4c", 0.0547, 0.6568, 0.3444], ["V", "4c", 0.1508, 0.9909, 0.0599], ["V", "4c", 0.1556, 0.4897, 0.5517], ["V", "4c", 0.2487, 0.8252, 0.249], ["O", "2a", 0, 0.214, 0], ["O", "2a", 0, 0.402, 0], ["O", "2a", 0, 0.5755, 0], ["O", "2a", 0, 0.7486, 0], ["O", "2a", 0, 0.9338, 0], ["O", "2b", 0, 0.0769, 0.5], ["O", "2b", 0, 0.2488, 0.5], ["O", "2b", 0, 0.4369, 0.5], ["O", "2b", 0, 0.7138, 0.5], ["O", "2b", 0, 0.9015, 0.5], ["O", "4c", 0.0268, 0.25, 0.2265], ["O", "4c", 0.0323, 0.7448, 0.7247], ["O", "4c", 0.0768, 0.0752, 0.1802], ["O", "4c", 0.0779, 0.5705, 0.6734], ["O", "4c", 0.1117, 0.416, 0.2283], ["O", "4c", 0.114, 0.9129, 0.719], ["O", "4c", 0.1164, 0.6012, 0.1967], ["O", "4c", 0.1197, 0.099, 0.6993], ["O", "4c", 0.128, 0.8937, 0.2068], ["O", "4c", 0.1334, 0.3956, 0.7065], ["O", "4c", 0.1639, 0.581, 0.4315], ["O", "4c", 0.1692, 0.0859, 0.9264], ["O", "4c", 0.1964, 0.0465, 0.3886], ["O", "4c", 0.1957, 0.5475, 0.886], ["O", "4c", 0.2074, 0.7525, 0.3661], ["O", "4c", 0.2095, 0.2604, 0.8738], ["O", "4c", 0.223, 0.2335, 0.3849], ["O", "4c", 0.2236, 0.7338, 0.8825], ["O", "4c", 0.2259, 0.4007, 0.4735], ["O", "4c", 0.227, 0.911, 0.9407]], "relaxed_in": "r²SCAN+U (U = 1 eV on V)", "starting_structure": "a measured one from the Crystallography Open Database"}, "ground_state": {"method": "r²SCAN+U", "program": "our DFT code", "energy_above_hull_meV_per_atom": 0, "magnetic_order": "antiferromagnetic"}, "notes_on_the_results": {"notes": ["The remaining notes are on the crystal's structure and ground state.", "The crystal's relaxation began in space group I-4 with 40 atoms in the primitive cell, and didn't keep that symmetry.", "Against the structure on which the magnetic orders were first compared, the lowest one's relaxation shifts atoms by up to 0.41 Å."]}, "run_times": {"this_property": ["Our DFT code, r²SCAN+U single point with Bader charges (80 atoms, 48 k-points, spin-polarised): 14 min on 16 vCPUs (AMD EPYC)."]}}